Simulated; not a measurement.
{"formula": "BaSrZn4", "space_group": "Imm2", "property": "Bader charges", "method": {"name": "r²SCAN, with Bader's analysis of the density", "program": "our DFT code", "known_error": "In our tests on over 100 crystals, our DFT code's and VASP's mean charges of an element differed by 0.01 e in the median, and by about 0.3 e at most, in perchlorates, where our DFT code's match a calculation with all the electrons."}, "notes": ["Sites are numbered by element in the order of the structure's list, and are given only where an element's atoms differ by 0.05 e or more.", "A Bader charge is not an oxidation state: in a salt it's usually smaller, and in an alloy it also counts how the atoms share the space.", "Our own script averages the atoms' charges, and gives any maximum of the density on a bond between two like atoms of a non-metal or metalloid to those atoms.", "Electrons between the atoms, as in an electride, count as an atom's unless the density has a maximum there."], "structure": {"cell": {"a": 4.89, "b": 7.905, "c": 7.65}, "sites": [["Ba", "2a", 0, 0, 0], ["Sr", "2b", 0, 0.5, 0.1152], ["Zn", "4d", 0, 0.1719, 0.4047], ["Zn", "4d", 0, 0.3251, 0.7239]], "relaxed_in": "r²SCAN", "starting_structure": "a calculated one from the Open Quantum Materials Database"}, "values": {"mean_charges_e": {"Ba": 1.08, "Sr": 1.3, "Zn": -0.6}, "charges_of_unlike_sites_e": {"Zn1": -0.63, "Zn2": -0.56}, "mean_basin_volumes_Å3": {"Ba": 28.0, "Sr": 20.9, "Zn": 24.7}}, "ground_state": {"method": "r²SCAN", "program": "our DFT code", "energy_above_hull_meV_per_atom": 25, "magnetic_order": "none"}, "notes_on_the_results": {"notes": ["The remaining notes are on the crystal's structure and ground state.", "Another structure of this formula, one from Alexandria in space group Immm, lies 6 meV per atom below the crystal."]}, "run_times": {"this_property": ["Our DFT code, r²SCAN single point with Bader charges (6 atoms, 640 k-points): 43 s on 4 vCPUs (Intel Xeon)."]}}